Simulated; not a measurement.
{"formula": "In8Ga3Bi2", "space_group": "C2/m", "property": "orbital make-up of the electronic states", "method": {"name": "r²SCAN, with Löwdin's projections of the states", "program": "our DFT code", "known_error": "In our tests on 61 crystals, our DFT code and VASP agreed within 0.05 eV on a centre and 1 point on a share nine times in ten, but another choice of orbitals often changes a share by 10 to 60% of itself, and typically moves a centre by 0.1 eV, or by 0.3 for an early metal's d and 0.7 for a metal's p."}, "notes": ["Our DFT code projects the states on free atoms' orbitals, made orthogonal by Löwdin's method, and our own script averages over energy, so counts and shares are approximate.", "A shell's centre is the mean energy of the middle 80% of its filled states, over all its element's atoms, and its marks are the means around their 10% and 90% points. Its count includes its share of the bonds, so a formally empty shell has one too.", "Energies are from the Fermi level, and states are counted down to −17 eV. A shell may have gaps between its marks, so its centre is a mean and needn't be a level. Weight in a distant band can pull a mark far out, and the centre too.", "Densities of states are of both spins, and are converged to about 5%, except beside narrow peaks and in dips. Those at the Fermi level are averaged over about 0.1 eV, so beside a steep edge they take in its tail.", "The rest of the states lies in shells that aren't named, such as most elements' outer s, or in no orbital, as between the atoms.", "These states are calculated without spin–orbit coupling, which would split Bi 6p and In 5p."], "structure": {"cell": {"a": 19.513, "b": 7.989, "c": 4.389, "beta": 88.31}, "sites": [["In", "4i", 0.1422, 0, 0.769], ["In", "4i", 0.4403, 0, 0.2337], ["In", "8j", 0.1434, 0.2862, 0.2496], ["Ga", "2a", 0, 0, 0], ["Ga", "4h", 0, 0.1914, 0.5], ["Bi", "4i", 0.2641, 0, 0.2843]], "relaxed_in": "r²SCAN", "starting_structure": "a calculated one from the Alexandria database"}, "values": {"filled_shells": {"In 5s": {"electrons_per_atom": 1.3, "centre_eV": -4.72, "lower_mark_eV": -8.2, "upper_mark_eV": -1.2}, "In 5p": {"electrons_per_atom": 1.7, "centre_eV": -3.57, "lower_mark_eV": null, "upper_mark_eV": -0.6}, "Ga 4s": {"electrons_per_atom": 1.2, "centre_eV": -5.73, "lower_mark_eV": -9.4, "upper_mark_eV": -1.5}, "Ga 4p": {"electrons_per_atom": 1.9, "centre_eV": -3.6, "lower_mark_eV": null, "upper_mark_eV": -0.6}, "Bi 6s": {"electrons_per_atom": 1.8, "centre_eV": -10.61, "lower_mark_eV": -11.8, "upper_mark_eV": -4.4}, "Bi 6p": {"electrons_per_atom": 3.1, "centre_eV": -2.68, "lower_mark_eV": -6.3, "upper_mark_eV": -0.6}}, "states_at_the_fermi_level_per_eV_per_atom": 0.42, "mean_states_per_eV_per_atom_in_ranges_from_the_fermi_level": {"−1.5 to 0 eV": 0.46, "−0.3 to 0 eV": 0.42, "0 to 0.3 eV": 0.43, "0 to 1.5 eV": 0.48}, "shares_at_the_fermi_level_percent": {"In 5p": 43, "In 5s": 17, "Ga 4p": 17, "Bi 6p": 15, "Ga 4s": 5, "Bi 6s": 2, "the rest": 2}, "states_at_the_fermi_level_per_eV_per_atom_of_its_element": {"In 5s": 0.11, "In 5p": 0.29, "Ga 4s": 0.086, "Ga 4p": 0.3, "Bi 6s": 0.046, "Bi 6p": 0.4}}, "ground_state": {"method": "r²SCAN", "program": "our DFT code", "energy_above_hull_meV_per_atom": 88, "magnetic_order": "none"}, "notes_on_the_results": {"notes": ["Part of In 5p lies far down, among the s bands, which pull its lower mark down to −9.3 eV, so that isn't given as a value.", "Part of Ga 4p lies far down, among the s bands, which pull its lower mark down to −8.0 eV, so that isn't given as a value.", "Within 1.5 eV of the Fermi level the density of states, per eV and atom and averaged over about 0.1 eV, is highest (0.52) at −1.25 eV. Within 1.5 eV of the Fermi level it is lowest (0.39) at −0.35 eV."]}, "run_times": {"this_property": ["Our DFT code, r²SCAN single point with density of states (13 atoms, 200 k-points, 1,215-point k-mesh for the density of states): 1.8 min on 16 vCPUs (Intel Xeon)."]}}